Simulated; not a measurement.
{"formula": "La5Pt2Au2", "space_group": "Cmce", "property": "relaxed structure and formation energy", "method": {"name": "r²SCAN", "program": "dft", "known_error": "On alloys and other crystals with few anions or none in our tests, it missed measured formation enthalpies by 0.05 eV per atom and volumes by 1.5% on average. Its competing phases and elements may have used any of our builds. Put on one zero, their energies agreed within 0.13 meV per atom in nine of ten, but about one magnetic run in fifty ended in another state."}, "notes": ["A learned potential took the relaxation's first steps, and DFT finished it. No distortion of lower symmetry was looked for, except any that an order of spins or orbitals brings, so the crystal may be unstable against one.", "The values with spin–orbit coupling rest on a further run, with no atom moved. All the others leave it out.", "The hull is built from a list of measured and predicted phases of these elements, in the same method. Most of those were relaxed by a learned potential and then loosely by DFT, which in a few left the potential's cell as it was.", "In our tests the cohesive energies of 22 transition metals missed by 0.4 eV per atom on average, and a compound carries its elements' errors in proportion.", "The states at the Fermi level are averaged over about 0.1 eV.", "A label such as La1 counts that element's sites, in the structure's order.", "The formation energy is relative to double hcp La, fcc Pt and fcc Au.", "Our list of phases has no other structure of this formula, so none was compared."], "values": {"formation_energy_eV_per_atom": -0.949, "energy_above_hull_meV_per_atom": 42, "cohesive_energy_eV_per_atom": 5.16, "band_gap_eV": 0.0, "states_at_fermi_level_per_eV_per_atom": 0.95, "unenhanced_sommerfeld_coefficient_mJ_per_K2_per_mol_of_atoms": 2.25, "density_g_per_cm3": 9.79, "volume_Å3_per_atom": 27.86, "magnetic_order": "none", "formation_energy_with_spin_orbit_eV_per_atom": -0.952, "band_gap_with_spin_orbit_eV": 0.0, "states_at_fermi_level_with_spin_orbit_per_eV_per_atom": 1.0, "dimensions_of_bonding": 3, "is_polar": false, "nearest_neighbours_Å": {"Pt–Pt": 2.95, "La–Pt": 3.04, "La–Au": 3.17}, "neighbours": {"La1": "4 Pt (2 at 3.04 and 2 at 3.14 Å), 2 Au at 3.34 Å and 8 La (4 at 3.62 and 4 at 3.64 Å)", "La2": "3 Pt (1 at 3.09, 1 at 3.16 and 1 at 3.23 Å), 3 Au (1 at 3.17, 1 at 3.18 and 1 at 3.19 Å) and 6 La at 3.62 to 4.09 Å", "Pt": "1 Pt at 2.95 Å and 8 La at 3.04 to 3.23 Å", "Au": "7 La at 3.17 to 3.34 Å"}, "lowest_mixture_of_other_formulas": [{"formula": "LaAu", "space_group": "Cmcm", "share_of_atoms": 0.444, "formation_energy_eV_per_atom": -0.9, "structure_is_from": "the Materials Project"}, {"formula": "La4Pt3", "space_group": "R-3c", "share_of_atoms": 0.432, "formation_energy_eV_per_atom": -1.126, "structure_is_from": "Alexandria"}, {"formula": "La7Pt3", "space_group": "P6_3mc", "share_of_atoms": 0.123, "formation_energy_eV_per_atom": -0.844, "structure_is_from": "the Materials Project"}], "energy_above_that_mixture_meV_per_atom": 42}, "structure": {"cell": {"a": 16.099, "b": 7.757, "c": 8.033}, "sites": [["La", "4a", 0, 0, 0], ["La", "16g", 0.1325, 0.1659, 0.3308], ["Pt", "8f", 0, 0.1328, 0.6312], ["Au", "8d", 0.2076, 0, 0]], "relaxed_in": "r²SCAN", "before_relaxation": {"source": "a calculated one from the Alexandria database", "space_group": "Cmce", "cell": {"a": 16.039, "b": 7.806, "c": 8.079}, "sites": [["La", "4a", 0, 0, 0], ["La", "16g", 0.1319, 0.1674, 0.3305], ["Pt", "8f", 0, 0.133, 0.6314], ["Au", "8d", 0.2081, 0, 0]]}}, "notes_on_the_results": {"notes": ["No lower state came from starting with parallel or opposed spins."]}, "run_times": {"relaxation_and_ground_state": ["The learned potential PET-MAD, first guess at the structure, which DFT may not use (18 atoms): 16 s on 4 vCPUs (AMD EPYC).", "r²SCAN single point, 2 runs (18 atoms): 49 s (16 k-points, spin-polarised) and 56 s (90 k-points, light settings) on 4 vCPUs (Intel Xeon).", "r²SCAN single point, 18 runs (18 atoms): from 22 s to 81 s (both of those: 90 k-points, spin-polarised, light settings) on 16 vCPUs (Intel Xeon), summing to 12 min.", "r²SCAN relaxation (18 atoms, 90 k-points, 6 steps): 39 s on 16 vCPUs (Intel Xeon).", "r²SCAN single point with band energies (18 atoms, 90 k-points, bands at 83 k-points): 51 s on 16 vCPUs (Intel Xeon).", "r²SCAN single point with density of states (18 atoms, 36 k-points, 288-point k-mesh for the density of states): 31 s on 16 vCPUs (Intel Xeon).", "r²SCAN+SOC single point with density of states (18 atoms, 36 k-points, 288-point k-mesh for the density of states): 1.7 min on 16 vCPUs (Intel Xeon).", "Together these used 4.4 vCPU-hours."]}}